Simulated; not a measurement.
{"material": "amorphous Sb₃₃In₁₄Te₅₃", "family": "selector and phase-change alloys", "design": {"base": "Te", "second": "In", "second_percent": 14, "third": "Sb", "third_percent": 33, "fourth": null, "fourth_percent": 0}, "nominal_atomic_percent": {"In": 14.0, "Sb": 33.0, "Te": 53.0}, "method": "One cell of this glass, which learned potentials quenched from the melt and DFT then relaxed. One cell's values scatter about the glass's. The melts were cooled under a load, which was chosen to bring six trial glasses near their measured densities. So fast a quench leaves more disorder than a real glass has, and the composition may really crystallise or unmix. VASP then calculated the cells in r²SCAN+rVV10 at one k-point, without spin. A cell counts as relaxed if no force is over 0.15 eV/Å. A learned potential proposes how the ions follow a strain or a field, and directions in which it slides are pinned. That can leave one cell's modulus a fifth too high. The moduli are Voigt's averages, an upper bound. Neighbours are counted within 0.4 Å of the sum of their covalent radii but not across four-membered rings, and their means are over the atoms. The mean bond length averages each kind of bond's median. The formation energy is from the elements' crystals and molecules, whose runs had their own cutoff and k-meshes, with no correction. The electrons' responses are plain r²SCAN's. The spectrum is of independent electrons on a finer mesh, with the empty bands raised by HSE06's shift. Tauc's line is fitted where α is 100,000 to 400,000 per cm. The index is at 1550 nm, from that spectrum alone. The index leaves out the defects' absorption, below the Tauc gap or under 0.25 eV in r²SCAN. A nearly gapless cell's index can be a fifth from the others'.", "check_against_measurements": {"summary": "Against measurements on chalcogenide films and glasses, this method's mean error, and its root-mean-square error in a change, were: density 3% low and 4% (32 cases, and 1 with no value); Young's modulus 14% low and 20% (32 cases); index 7% high and 11% (18 cases); dielectric constant κ 4% high and 24% (8 cases, and 2 with no value); Tauc gap 22% low and 29% (27 cases). Over amorphous materials of all sorts, they were 1% high and 2% for 50 bond lengths, and 1% high and 13% for 53 coordination numbers. Between like materials the Tauc gap did no better than predicting no change. There were too few cases to judge dielectric constant κ. No formation energy or thermal conductivity was compared.", "properties": {"density": {"bar": "met", "least_change_taken_as_resolved": "10%"}, "Young's modulus": {"bar": "missed, with an error in a change of 20%, against a bar of 13% and 44% for predicting no change", "least_change_taken_as_resolved": "22%"}, "refractive index": {"bar": "missed, with an error in a change of 11%, against a bar of 3.5% and 22% for predicting no change", "least_change_taken_as_resolved": "13%"}, "mean bond length": {"bar": "missed, with an error in a change of 2.7% among films, against a bar of 2% and 22% for predicting no change", "least_change_taken_as_resolved": "4%"}, "mean coordination number": {"bar": "missed, with an error in a change of 13% (15% among films), against a bar of 10% and 69% for predicting no change", "least_change_taken_as_resolved": "17%"}}, "failed": {"Tauc gap, between like materials": "an error in a change of 29%, against a bar of 9% and 24% for predicting no change"}}, "atoms_in_the_cell": {"In": 14, "Sb": 32, "Te": 52}, "density_g_per_cm3": 5.887, "youngs_modulus_gpa": 23.641, "mean_coordination": 2.98, "mean_bond_length_angstrom": 2.886, "formation_energy_ev_per_atom": -0.093, "refractive_index": 4.657, "tauc_gap_ev": 0.697, "bulk_modulus_gpa": 18.122, "shear_modulus_gpa": 9.216, "hse06_gap_between_levels_at_gamma_ev": 0.548, "failures": ["It gave no response to a field. Its gap in r²SCAN is under 0.25 eV, which is too narrow for a finite field."], "structure_from_the_learned_potential": {"cubic_cell_side_angstrom": 14.851, "positions_angstrom": {"In": [[1.51, 9.658, 0.844], [2.161, 10.093, 8.847], [0.836, 7.429, 7.188], [2.929, 11.276, 3.579], [9.993, 11.004, 11.953], [9.178, 3.696, 2.116], [10.887, 6.838, 11.245], [1.181, 3.976, 8.188], [7.989, 12.421, 9.134], [6.712, 3.345, 5.435], [0.21, 0.134, 7.053], [10.209, 12.14, 5.474], [11.595, 5.641, 0.039], [12.534, 0.053, 4.335]], "Sb": [[7.736, 3.81, 13.436], [9.061, 8.853, 8.528], [5.701, 8.455, 10.194], [1.888, 3.585, 12.234], [9.711, 4.884, 7.908], [10.692, 8.557, 3.297], [5.128, 12.433, 4.976], [10.072, 0.959, 7.413], [11.421, 13.362, 12.91], [6.652, 7.32, 5.547], [11.451, 11.987, 1.437], [4.879, 14.234, 12.842], [0.692, 13.714, 1.064], [8.84, 14.751, 13.066], [6.521, 11.671, 0.391], [3.274, 1.646, 10.316], [3.635, 12.075, 10.206], [5.318, 5.771, 2.269], [6.265, 2.881, 0.989], [4.435, 14.689, 8.149], [4.353, 0.135, 3.793], [6.401, 8.839, 14.789], [12.829, 3.743, 5.494], [3.014, 5.921, 10.917], [3.883, 3.84, 14.26], [2.614, 5.708, 1.238], [1.394, 12.051, 12.07], [11.799, 2.759, 11.741], [14.099, 6.434, 2.908], [0.117, 3.411, 14.673], [7.157, 11.339, 3.17], [13.398, 9.905, 9.992]], "Te": [[1.659, 8.706, 3.479], [0.331, 1.62, 9.427], [0.774, 13.114, 3.809], [14.781, 1.737, 4.717], [4.565, 5.211, 4.935], [5.997, 0.116, 0.519], [12.423, 7.151, 5.057], [8.989, 10.045, 0.289], [3.558, 8.095, 7.467], [7.115, 6.383, 8.186], [3.786, 1.708, 6.144], [12.214, 3.205, 8.223], [8.305, 8.53, 11.492], [10.339, 2.384, 14.176], [12.847, 8.026, 0.944], [2.137, 0.167, 12.744], [8.652, 5.475, 4.628], [0.943, 9.155, 11.332], [13.971, 12.683, 10.527], [10.377, 1.952, 4.752], [14.238, 11.35, 14.836], [12.472, 10.728, 3.77], [3.283, 11.999, 0.76], [2.914, 7.762, 14.197], [7.022, 1.108, 3.778], [12.57, 14.615, 1.574], [8.988, 9.468, 5.552], [5.662, 8.585, 2.659], [7.726, 2.601, 7.982], [2.072, 2.134, 1.373], [10.596, 11.309, 9.037], [0.773, 5.07, 5.608], [9.345, 4.487, 10.732], [4.448, 10.157, 12.145], [13.771, 1.196, 13.371], [7.438, 12.423, 11.873], [13.056, 5.326, 12.542], [8.811, 6.048, 0.1], [8.019, 13.818, 6.705], [5.498, 5.732, 12.603], [10.45, 0.054, 10.726], [12.597, 3.974, 2.13], [9.262, 13.324, 2.929], [6.022, 1.532, 11.463], [12.499, 13.563, 6.792], [11.991, 9.109, 12.601], [6.2, 10.447, 8.175], [14.681, 10.053, 7.16], [3.967, 4.206, 8.787], [0.11, 6.13, 9.614], [2.289, 13.098, 7.28], [11.537, 7.329, 8.544]]}}, "structure_relaxed_by_dft": {"cubic_cell_side_angstrom": 15.072, "positions_angstrom": {"In": [[1.501, 9.872, 0.934], [2.241, 10.062, 9.046], [0.868, 7.426, 7.319], [2.969, 11.602, 3.643], [9.929, 11.134, 12.142], [9.351, 3.974, 2.085], [11.272, 6.821, 11.459], [1.297, 3.88, 8.195], [8.131, 12.534, 9.02], [6.956, 3.559, 5.492], [0.115, 15.052, 7.196], [10.296, 12.283, 5.415], [11.846, 5.729, 0.046], [12.71, 15.072, 4.374]], "Sb": [[7.837, 3.89, 13.668], [9.265, 8.937, 8.735], [5.786, 8.648, 10.424], [2.091, 3.61, 12.486], [9.906, 4.99, 8.088], [10.879, 8.67, 3.337], [5.235, 12.776, 4.974], [10.206, 0.984, 7.512], [11.324, 13.424, 13.238], [6.754, 7.487, 5.796], [11.542, 12.234, 1.355], [4.999, 14.476, 13.082], [0.72, 13.842, 1.058], [8.888, 15.006, 13.0], [6.612, 11.826, 0.368], [3.255, 1.544, 10.468], [3.625, 12.198, 10.25], [5.326, 5.998, 2.411], [6.381, 3.006, 1.11], [4.413, 14.935, 8.15], [4.484, 0.264, 3.783], [6.229, 8.982, 0.137], [12.972, 3.736, 5.61], [3.057, 5.935, 10.994], [4.028, 4.034, 14.522], [2.643, 5.867, 1.255], [1.47, 12.097, 12.225], [12.0, 2.721, 12.266], [14.304, 6.527, 2.969], [0.261, 3.381, 14.851], [7.225, 11.593, 3.183], [13.608, 9.991, 10.195]], "Te": [[1.636, 9.059, 3.614], [0.313, 1.582, 9.498], [0.748, 13.395, 3.846], [14.925, 1.71, 4.876], [4.699, 5.309, 5.095], [6.221, 0.241, 0.458], [12.625, 7.336, 5.097], [8.961, 10.199, 0.123], [3.579, 8.13, 7.492], [7.227, 6.49, 8.4], [3.868, 1.783, 6.163], [12.378, 3.284, 8.36], [8.397, 8.646, 11.603], [10.34, 2.336, 14.566], [13.082, 8.113, 0.954], [2.202, 15.057, 12.914], [8.727, 5.739, 4.666], [0.931, 9.148, 11.54], [14.164, 12.734, 10.772], [10.562, 1.934, 4.854], [14.438, 11.524, 15.03], [12.56, 10.949, 3.678], [3.249, 12.25, 0.786], [2.987, 7.985, 14.499], [7.142, 1.308, 3.786], [12.71, 14.825, 1.594], [9.275, 9.565, 5.665], [5.549, 8.77, 2.878], [7.888, 2.719, 8.06], [2.22, 2.086, 1.282], [10.753, 11.438, 9.266], [0.733, 5.093, 5.686], [9.471, 4.674, 10.9], [4.61, 10.488, 12.33], [14.076, 1.2, 13.539], [7.441, 12.784, 11.709], [13.376, 5.324, 12.804], [9.053, 6.179, 14.992], [8.161, 14.044, 6.659], [5.618, 5.845, 12.84], [10.897, 15.063, 10.963], [12.78, 4.089, 2.187], [9.334, 13.529, 2.891], [5.968, 1.634, 11.643], [12.568, 13.699, 6.834], [12.013, 9.205, 12.835], [6.31, 10.494, 8.247], [14.923, 10.075, 7.409], [4.07, 4.11, 8.977], [0.276, 6.016, 9.755], [2.305, 13.269, 7.317], [11.752, 7.418, 8.73]]}}, "run_times": ["melt and quench on a learned NEP in LAMMPS, and an anneal on PET-MAD-S 1.6, 6 runs (98 to 102 atoms): 880 to 1,275 s each on 4 vCPUs (AMD EPYC).", "r²SCAN+rVV10 relaxation in VASP, 6 runs (98 to 102 atoms): 653 to 1,547 s each on 16 vCPUs (AMD EPYC, Intel Xeon).", "r²SCAN response to a field in VASP, with no result, 3 runs: 107 to 13,327 s each on 16 vCPUs (AMD EPYC).", "r²SCAN+rVV10 elastic constants in VASP, 6 runs (98 to 102 atoms): 657 to 1,647 s each on 16 vCPUs (AMD EPYC, Intel Xeon).", "HSE06 levels in VASP, 4 runs (98 to 102 atoms): 213 to 387 s each on 16 vCPUs (AMD EPYC).", "r²SCAN optical spectrum in VASP, 4 runs (98 to 102 atoms): 444 to 790 s each on 16 vCPUs (Intel Xeon).", "r²SCAN response to a field in VASP (102 atoms): 2,151 s on 16 vCPUs (Intel Xeon).", "r²SCAN+rVV10 force constants in VASP (102 atoms): 891 s on 16 vCPUs (Intel Xeon)."]}